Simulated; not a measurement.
{"formula": "MnRu3", "space_group": "P6_3/mmc", "property": "relaxed structure and formation energy", "method": {"name": "r²SCAN", "program": "dft", "known_error": "On magnetic metals in our tests, it missed measured formation enthalpies by 0.08 eV per atom and volumes by 2% on average. Its competing phases and elements may have used any of our builds. Put on one zero, their energies agreed within 0.13 meV per atom in nine of ten, but about one magnetic run in fifty ended in another state."}, "notes": ["A learned potential took the relaxation's first steps, and DFT finished it. No distortion of lower symmetry was looked for, except any that an order of spins or orbitals brings, so the crystal may be unstable against one.", "The hull is built from a list of measured and predicted phases of these elements, in the same method. Most of those were relaxed by a learned potential and then loosely by DFT, which in a few left the potential's cell as it was.", "In our tests the cohesive energies of 22 transition metals missed by 0.4 eV per atom on average, and a compound carries its elements' errors in proportion.", "The states at the Fermi level are averaged over about 0.1 eV.", "The formation energy is relative to antiferromagnetic δ-Mn (lower in r²SCAN than its usual form) and hcp Ru.", "Our list of phases has no other structure of this formula, so none was compared.", "The relaxed crystal is itself among the listed phases, one from the Materials Project.", "The calculation leaves out spin–orbit coupling, which is strong on Ru, and can change or remove the moments, and with them the order and any gap.", "r²SCAN can give a metal moments that are too large, or that the real one lacks, and can choose the wrong order."], "values": {"formation_energy_eV_per_atom": -0.026, "energy_above_hull_meV_per_atom": 35, "cohesive_energy_eV_per_atom": 5.56, "band_gap_eV": 0.0, "states_at_fermi_level_per_eV_per_atom": 0.71, "unenhanced_sommerfeld_coefficient_mJ_per_K2_per_mol_of_atoms": 1.66, "density_g_per_cm3": 11.03, "volume_Å3_per_atom": 13.47, "magnetic_order": "ferrimagnetic", "kind_of_order_is_decided_in_this_method": true, "net_moment_μB_per_formula_unit": 1.16, "dimensions_of_bonding": 3, "is_polar": false, "nearest_neighbours_Å": {"Mn–Ru": 2.65}, "neighbours": {"Mn": "12 Ru (6 at 2.65 and 6 at 2.69 Å) [anticuboctahedron]", "Ru": "4 Mn (2 at 2.65 and 2 at 2.69 Å) and 8 Ru (4 at 2.66, 2 at 2.68 and 2 at 2.71 Å) [anticuboctahedron]"}, "shortest_distances_of_other_pairs_Å": {"Mn–Mn": 3.78}, "lowest_mixture_of_other_formulas": [{"formula": "MnRu", "space_group": "Pm-3m", "share_of_atoms": 0.5, "formation_energy_eV_per_atom": -0.122, "structure_is_by_analogy": true}, {"formula": "Ru", "share_of_atoms": 0.5}], "energy_above_that_mixture_meV_per_atom": 35}, "structure": {"cell": {"a": 5.383, "c": 4.296}, "sites": [["Mn", "2c", "1/3", "2/3", 0.25], ["Ru", "6h", 0.8325, 0.665, 0.25]], "relaxed_in": "r²SCAN", "before_relaxation": {"source": "a calculated one from the Materials Project", "space_group": "P6_3/mmc", "cell": {"a": 5.389, "c": 4.305}, "sites": [["Mn", "2c", "1/3", "2/3", 0.25], ["Ru", "6h", 0.8325, 0.665, 0.25]]}}, "run_times": {"relaxation_and_ground_state": ["r²SCAN single point, 2 runs (8 atoms, spin-polarised): 10 s (150 k-points) and 23 s (576 k-points, light settings) on 4 vCPUs (AMD EPYC).", "r²SCAN relaxation (8 atoms, 441 k-points, spin-polarised, 6 steps): 8 s on 16 vCPUs (Intel Xeon 6975P-C).", "r²SCAN relaxation (16 atoms, 245 k-points, spin-polarised, 7 steps): 29 s on 4 vCPUs (AMD EPYC 9R45).", "r²SCAN relaxation (16 atoms, 180 k-points, spin-polarised, 7 steps): 5 s on one H100 GPU.", "r²SCAN single point, 8 runs (spin-polarised): from 8 s (8 atoms, 576 k-points, light settings) to 30 s (16 atoms, 288 k-points, light settings) on 4 vCPUs, summing to 2.1 min.", "r²SCAN single point (16 atoms, 384 k-points, spin-polarised, light settings): 3 s on one H100 GPU.", "r²SCAN single point (16 atoms, 288 k-points, spin-polarised, light settings): 11 s on 16 vCPUs (Intel Xeon).", "r²SCAN single point with band energies (8 atoms, 972 k-points, bands at 166 k-points, spin-polarised): 26 s on 4 vCPUs (Intel Xeon 6975P-C).", "Together these used 19 vCPU-minutes and 8 s of an H100."]}}